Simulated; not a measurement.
{"formula": "Ba3Ge2B6O16", "space_group": "P-1", "property": "surface energy and band edges", "of": {"face": "(0 1 1)", "termination": "half a plane of Ba, with B at 0.32 Å beneath it as cut"}, "method": {"name": "r²SCAN on a slab, with HSE06 for the band edges that are marked so", "program": "dft", "known_error": "In our tests on ten faces, ionisation energies were on average 0.4 eV off in HSE06 and 0.8 in r²SCAN, and up to 1.1 and 1.7 too low (MgO), and seven faces' affinities 0.3 and 0.4 eV off on average, and up to 0.9 and 1.2; the surface energy is untested."}, "notes": ["The band edges are the crystal's own, and leave out the face's states in the gap.", "The cut leaves half of one plane on each side, and a face that ends in a whole plane can have very different values.", "The cut breaks 15.5 Ba–O (2.67 to 3.32 Å) and 3.9 B–O (1.48 Å) bonds per nm², for the two new faces together.", "The slab is bare and stoichiometric. A learned potential (PET-OMat) chose its cut and starting positions, from which r²SCAN relaxed it, with its middle held. A reconstruction may have been missed.", "The remaining notes are on the crystal's structure and ground state.", "The gap in r²SCAN is typically 20 to 30% too narrow, by our tests."], "caution": "Some of these results are doubtful; see the notes after them.", "structure": {"cell": {"a": 5.107, "b": 7.649, "c": 8.636, "alpha": 77.4, "beta": 77.34, "gamma": 88.23}, "sites": [["Ba", "1a", 0, 0, 0], ["Ba", "2i", 0.1185, 0.5788, 0.7406], ["Ge", "2i", 0.2708, 0.1696, 0.558], ["B", "2i", 0.3093, 0.7559, 0.2948], ["B", "2i", 0.4604, 0.3044, 0.9729], ["B", "2i", 0.4702, 0.0918, 0.2464], ["O", "2i", 0.0178, 0.7178, 0.3717], ["O", "2i", 0.1944, 0.3221, 0.9956], ["O", "2i", 0.2673, 0.1765, 0.3556], ["O", "2i", 0.2899, 0.9555, 0.6783], ["O", "2i", 0.3668, 0.9392, 0.2034], ["O", "2i", 0.3707, 0.6333, 0.1805], ["O", "2i", 0.4129, 0.7749, 0.9027], ["O", "2i", 0.4604, 0.7031, 0.4261]], "relaxed_in": "r²SCAN", "starting_structure": "a measured one from the Crystallography Open Database", "slab": {"atoms": 162, "thickness_A": 18.7, "surface_cell": {"a": 10.21, "b": 10.21, "gamma": 99.3}}}, "values": {"surface_energy_J_per_m2": 0.67, "ionisation_energy_eV": 5.27, "electron_affinity_eV": 0.19, "ionisation_energy_hse06_eV": 6.1, "electron_affinity_hse06_eV": -0.2, "gap_at_face_eV": 4.02, "filled_surface_states_above_valence_top_eV": 0.51, "empty_surface_states_below_conduction_bottom_eV": 0.55, "tensile_surface_stress_averaged_over_directions_N_per_m": -0.1, "outer_atoms_move_out_from_slab_middle_A": {"Ba": -0.21}}, "ground_state": {"method": "r²SCAN", "program": "dft", "energy_above_hull_meV_per_atom": 0, "magnetic_order": "none"}, "notes_on_the_results": {"notes": ["The lowest of the face's empty states lies only 0.74 eV under the vacuum level, and so may reach well outside the face.", "Another cut of this face gives 0.62 J/m²."]}, "run_times": {"this_property": ["The learned potential PET-OMat, first guess at the structure, which DFT may not use (27 atoms): 16 s on 4 vCPUs (AMD EPYC).", "The learned potential PET-OMat, screening and relaxations of candidate slabs, 4 runs: from 2.3 min (at most 128 atoms, 1 face) to 16 min (at most 128 atoms, 15 faces) on 16 vCPUs, summing to 28 min.", "r²SCAN relaxation in a fixed cell, 7 runs (cell with vacuum): from 26 s (54 atoms, 8 k-points, 7 steps) to 2.3 min (162 atoms, 4 k-points, 7 steps) on 16 vCPUs, summing to 7.6 min.", "r²SCAN relaxation in a fixed cell (108 atoms, 4 k-points, cell with vacuum, 8 steps): 6 s on one H100 GPU.", "r²SCAN single point, 5 runs: from 21 s (27 atoms, 32 k-points) to 2.9 min (108 atoms, 4 k-points, cell with vacuum) on 4 vCPUs, summing to 4.9 min.", "r²SCAN single point, 11 runs: from 7 s (27 atoms, 36 k-points) to 67 s (162 atoms, 4 k-points, cell with vacuum) on 16 vCPUs, summing to 5.3 min.", "r²SCAN single point with band energies, 4 runs (cell with vacuum): from 61 s (81 atoms, 8 k-points, bands at 22 k-points) to 3.8 min (162 atoms, 4 k-points, bands at 14 k-points) on 16 vCPUs (AMD EPYC), summing to 7.5 min.", "r²SCAN single point with band energies, 2 runs (27 atoms, bands at 1 k-point): 13 s (16 k-points) and 15 s (24 k-points) on 4 vCPUs (AMD EPYC).", "HSE06 single point with band energies (27 atoms, 16 k-points, bands at 1 k-point): 25 s on 16 vCPUs (AMD EPYC).", "HSE06 single point, 3 runs (54 atoms, 6 k-points, cell with vacuum): 13 to 33 min each on 16 vCPUs, summing to 62 min.", "HSE06 single point (108 atoms, 4 k-points, cell with vacuum): 2.0 h on 32 vCPUs (AMD EPYC).", "Together these used 93 vCPU-hours and 6 s of an H100.", "These runs were for 4 cuts of its faces together."]}}